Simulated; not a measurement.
{"formula": "ScNbCo2Bi2", "space_group": "Pmn2_1", "property": "lattice thermal conductivity", "of": {"temperature_K": 600}, "method": {"name": "the phonons' Boltzmann equation with three-phonon, four-phonon and isotope scattering, and wave-like tunnelling between branches, on forces from r²SCAN", "program": "The DFT code, phono3py 4.13 and FourPhonon 1.3, with our own scripts for the force constants", "known_error": "In our test of r²SCAN near 300 K on 44 crystals that are bonded in three dimensions, it lay typically 13% above single crystals' measured values and 50% above polycrystals', and one in ten was off by a factor of 2."}, "notes": ["The crystal is taken as perfectly ordered, and any mixing of its elements on one kind of site, as in a solid solution, would usually lower the conductivity, and greatly if their masses differ widely.", "The conductivity is a mean over directions, for the perfect lattice as it is at 0 K, whether or not that survives to this temperature.", "The force constants were fitted to the forces in 118 randomly displaced supercells, with Born charges found by perturbation theory with r²SCAN.", "The strongest bonds set the cubic forces' share, which says little of a loosely held atom.", "The carriers' medians are weighted by the heat that each mode carries, and that of the free path needn't be the product of the other two. These medians follow whichever modes still carry the heat, so more scattering can raise them.", "Branches are counted from the lowest at each wavevector.", "The phonons' mesh has 819 wavevectors, and a listed mode's share of the heat is that of all its equivalent wavevectors together. The modes nearest Γ also stand for the longer waves that the mesh misses, so their shares, and those of the lowest frequencies, depend on the mesh.", "Tunnelling between branches is in the conductivity, and is left out of the shares of the heat and of the medians.", "An element's sites are numbered in the order in which the structure lists them.", "Wavevectors q are in the reciprocal axes of the conventional cell.", "The vibrations are calculated without spin–orbit coupling, which can shift them with such heavy atoms.", "The remaining notes are on the crystal's structure and ground state.", "r²SCAN puts the magnetic metals Cr, Fe and Co too low in energy beside many of their compounds, so one that has been made can seem unstable, most of all where that element is among its competing phases."], "caution": "The crystal's structure or ground state is in some doubt; see the notes after the results.", "structure": {"cell": {"a": 4.323, "b": 8.624, "c": 6.109}, "sites": [["Sc", "2a", 0, 0.1251, 0], ["Nb", "2a", 0, 0.6251, 0.0271], ["Co", "2a", 0, 0.3864, 0.2817], ["Co", "2a", 0, 0.8574, 0.2451], ["Bi", "2a", 0, 0.1213, 0.5], ["Bi", "2a", 0, 0.6283, 0.5297]], "relaxed_in": "r²SCAN", "starting_structure": "a calculated one from the Open Quantum Materials Database"}, "values": {"conductivity_W_per_m_K": 5.2, "conductivity_by_axis_W_per_m_K": {"a": 5.3, "b": 4.6, "c": 5.7}, "isotopically_pure_conductivity_W_per_m_K": 5.2, "conductivity_in_100_nm_grains_W_per_m_K": 3.7, "conductivity_by_axis_within_one_100_nm_grain_W_per_m_K": {"a": 3.8, "b": 3.3, "c": 4.2}, "frequency_below_which_heat_is_carried_in_100_nm_grains_cm-1": {"50%": 67, "90%": 108}, "percent_of_heat_by_the_lowest_three_branches_in_100_nm_grains": 60, "lattice_thermal_diffusivity_mm2_per_s": 2.4, "isochoric_heat_capacity_MJ_per_m3_K": 2.15, "heat_carriers": {"median_free_path_nm": 32, "median_speed_km_per_s": 2.3, "median_lifetime_ps": 12, "percent_of_heat_capacity_that_carries_half_the_heat": 1.8}, "frequency_below_which_heat_is_carried_cm-1": {"50%": 61, "90%": 103}, "percent_of_heat_by_frequency_cm-1": {"0 to 40": 28, "40 to 60": 22, "60 to 80": 25, "80 to 100": 15, "100 to 120": 7, "over 120": 4}, "percent_of_heat_by_branch": {"1": 23, "2": 22, "3": 24, "4": 6, "5": 4, "6": 4, "7 to 36": 17}, "modes_that_carry_the_most_heat": [{"branch": 3, "at": "q = (1/13, 1/7, 1/9)", "equivalent_wavevectors": 8, "frequency_cm-1": 46, "speed_km_per_s": 4.3, "lifetime_ps": 22, "percent_of_heat": 2.1}, {"branch": 3, "at": "q = (1/13, 0, 1/9)", "equivalent_wavevectors": 4, "frequency_cm-1": 38, "speed_km_per_s": 4.4, "lifetime_ps": 32, "percent_of_heat": 1.8}, {"branch": 3, "at": "q = (0, 1/7, 0)", "equivalent_wavevectors": 2, "frequency_cm-1": 25, "speed_km_per_s": 4.5, "lifetime_ps": 53, "percent_of_heat": 1.6}, {"branch": 3, "at": "q = (1/13, 0, 0)", "equivalent_wavevectors": 2, "frequency_cm-1": 27, "speed_km_per_s": 4.5, "lifetime_ps": 45, "percent_of_heat": 1.6}, {"branch": 3, "at": "q = (0, 1/7, 1/9)", "equivalent_wavevectors": 4, "frequency_cm-1": 37, "speed_km_per_s": 4.4, "lifetime_ps": 28, "percent_of_heat": 1.5}, {"branch": 3, "at": "q = (1/13, 1/7, 0)", "equivalent_wavevectors": 4, "frequency_cm-1": 40, "speed_km_per_s": 4.8, "lifetime_ps": 20, "percent_of_heat": 1.3}, {"branch": 3, "at": "q = (0, 0, 1/9)", "equivalent_wavevectors": 2, "frequency_cm-1": 30, "speed_km_per_s": 4.9, "lifetime_ps": 31, "percent_of_heat": 1.3}, {"branch": 1, "at": "q = (1/13, 1/7, 1/9)", "equivalent_wavevectors": 8, "frequency_cm-1": 25, "speed_km_per_s": 2.4, "lifetime_ps": 41, "percent_of_heat": 1.2}], "heat_capacity_weighted_anharmonic_linewidth_percent_of_frequency": 1.2, "cubic_forces_at_classical_thermal_displacements_percent_of_harmonic": 19, "four_phonon_percent_of_heat_carrying_phonons_scattering": 8, "tunnelling_percent_of_conductivity": 4}, "ground_state": {"method": "r²SCAN", "program": "dft", "energy_above_hull_meV_per_atom": 57, "magnetic_order": "none"}, "notes_on_the_results": {"notes": ["The conductivity would be 9% higher without four-phonon scattering, and 1% lower in the relaxation-time approximation.", "Our own correction for the longest sound waves, which phono3py's mesh samples poorly, gives 8% of the conductivity.", "The grains' walls are taken to scatter every phonon. The conductivity in grains includes 0.19 W/(m K) of tunnelling, which was calculated again with the walls' scattering added to the modes' widths. The values by axis within one grain include tunnelling.", "Tunnelling isn't calculated again for the mean values without four-phonon scattering and with one isotope of each element, but is held at 0.19 W/(m K).", "By the fitted force constants, the lowest optical mode at Γ is 73 cm⁻¹, moving the atoms mostly along c, with 79% of its kinetic energy on Bi (68% on Bi1 and 11% on Bi2) and 13% on Sc; and the lowest mode of the waves that double the cell, at q = (0, 1/2, 0), is 44 cm⁻¹, moving the atoms mostly along c, with 64% of its kinetic energy on Bi (49% on Bi2 and 15% on Bi1), 18% on Nb and 16% on Co (12% on Co1). A mode can be low because its atoms are heavy, so these shares needn't show which atom is held most loosely.", "A separate calculation of its harmonic spectrum, by frozen waves, found no imaginary mode at its own wavevectors.", "The remaining notes are on the crystal's structure and ground state.", "Spin–orbit coupling narrows the gap in r²SCAN little, if at all. In our tests on such compounds of Pb, Bi or Po, that gap was typically 20 to 30% narrower than HSE06's, which may itself be too wide."]}, "run_times": {"this_property": ["Drawing of randomly displaced supercells: 1 s on 4 vCPUs (AMD EPYC).", "r²SCAN single point, 116 runs: from 14 s (36 atoms, 12 k-points) to 1.9 min (60 atoms, 24 k-points) on 16 vCPUs, summing to 58 min.", "r²SCAN single point, 6 runs: from 49 s to 69 s (both of those: 48 atoms, 6 k-points) on 4 vCPUs (Intel Xeon), summing to 5.5 min.", "r²SCAN DFPT permittivity and Born charges with their ground state (12 atoms, 108 k-points, further k-points of its own for the field's response): 76 s on 16 vCPUs (Intel Xeon).", "phono3py and FourPhonon, phonon Boltzmann transport with three-phonon scattering and randomly sampled four-phonon processes, after a fit of force constants to given forces (12 atoms, 819 three-phonon q-points): 3.8 min on 16 vCPUs (AMD EPYC).", "Together these used 17 vCPU-hours."]}}